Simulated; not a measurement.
{"material": "Al₀.₁₂₅Ga₀.₈₇₅N/In₀.₁₈₇₅Al₀.₁₈₇₅Ga₀.₆₂₅N on ZnO(0001)", "family": "junctions of wurtzite nitrides and oxides", "design": {"substrate": "ZnO", "face": "0001", "first": "Al0.125Ga0.875N", "second": "In0.1875Al0.1875Ga0.625N"}, "junction": "Al₀.₁₂₅Ga₀.₈₇₅N/In₀.₁₈₇₅Al₀.₁₈₇₅Ga₀.₆₂₅N on ZnO(0001)", "substrate": "ZnO", "face": "0001", "method": "VASP. Each layer is strained to the substrate's lattice and relaxed in r²SCAN+rVV10. Its band edges are HSE06's, plus the shift that spin–orbit coupling gives the valence edge in r²SCAN. A superlattice of the two, relaxed in r²SCAN, lines them up. An alloy's conduction edge is the centre of its lowest unfolded valley.", "check_against_measurements": {"summary": "Against ten measured wurtzite junctions, all with GaN or ZnO as one side, changes in the barrier for holes were worse than predicting none. That comes from ScAlN on GaN, which missed a second-hand value (Jin et al., 2020, as quoted by Lonergan et al., 2026) by 0.79 eV. Our DFT code gives the same barrier within 0.01, and the cause is unchecked. Scandium was left out of these rules after that was seen. The other nine missed by 0.07 on average, where their measured barriers average only 0.11 and none is over 0.25, so they miss the bar too. Of four barriers for electrons, two came out at about half the measured value, and one at over twice it. Larger barriers are unchecked, and the gaps weren't scored.", "properties": {"barrier for electrons": {"bar": "missed, with only four measured junctions against the six needed, which were 0.18 eV off on barriers that average 0.33", "least_change_taken_as_resolved": "0.35 eV"}, "barrier for holes": {"bar": "missed, with an error in a change of 0.25 eV, or 0.09 without one junction with scandium, where predicting no change has 0.17 and the bar is half of that", "least_change_taken_as_resolved": "0.35 eV"}}, "failed": {"barrier for holes, counting one junction with scandium, which was then left out of the family": "an error in a change of 0.25 eV, against a bar of 0.09 and 0.17 for predicting no change"}}, "limits": "The atoms are at rest and the interfaces abrupt. Each layer is taken as coherent and uniform, whether or not it could be grown so. This method's gaps are mostly too small, by up to about 0.3 eV in cubic III–V compounds, 0.5 in cubic II–VI ones and 0.9 in ZnO, so it can close a narrow gap that is really open. On this polar face the layers' polarisation gives them fields. The barriers are the steps at the interfaces, without those. An alloy's small cell can split its top valence bands without any strain, which lifts its valence edge. The small cell also mixes the valleys, so the conduction edge can lie 0.3 eV above the cell's lowest level, and is then uncertain by about 0.1. The line-up is the mean over two cuts of the alloy's cell, of which the first is shown.", "definition": "A barrier is the step in energy that a carrier meets in passing from the first layer into the second, as the mean of the superlattice's two interfaces. For electrons it is the second layer's conduction edge less the first's, and for holes the first layer's valence edge less the second's.", "barriers_eV": {"HSE06": {"electrons": -0.353, "holes": -0.049}, "HSE06 with spin–orbit coupling": {"electrons": -0.353, "holes": -0.049}}, "alignment_as_calculated": "of type I, with both carriers in the second layer, though its smaller barrier is near enough to zero for the method's error to change the type", "fields_along_0001_in_the_superlattices_layers_MV_per_cm": [1.1, -1.3], "first_layer": {"material": "Al0.125Ga0.875N", "cell": "one special quasirandom structure of 32 atoms", "unstrained_a_by_Vegards_law_A": 3.172, "mean_strain_in_plane_percent": 1.77, "strain_along_growth_axis_percent": -0.8, "mean_tensile_stress_in_plane_GPa": 7.7, "mean_bond_lengths_A": {"Al–N": 1.913, "Ga–N": 1.964}, "band_gap_eV": {"HSE06": 3.246, "HSE06 with spin–orbit coupling": 3.247}, "HSE06_valleys_above_conduction_edge_eV": {"Γ": [0.0], "U": [2.16, 2.16, 2.16], "M": [2.81, 2.82, 2.81], "K": [3.18]}, "r2SCAN_splitting_of_top_two_valence_bands_by_strain_and_the_cells_low_symmetry_eV": 0.11, "structure_before_relaxing": {"cell_A": [[6.456, 0.0, 0.0], [-3.228, 5.591, 0.0], [0.0, 0.0, 10.202]], "symbols": ["Al", "N", "Ga", "N", "Ga", "N", "Ga", "N", "Ga", "N", "Al", "N", "Ga", "N", "Ga", "N", "Ga", "N", "Ga", "N", "Ga", "N", "Ga", "N", "Ga", "N", "Ga", "N", "Ga", "N", "Ga", "N"], "positions_A": [[0.0, 1.864, 1.275], [0.0, 1.864, 3.188], [1.614, 0.932, 3.826], [1.614, 0.932, 0.638], [0.0, 1.864, 6.376], [0.0, 1.864, 8.289], [1.614, 0.932, 8.927], [1.614, 0.932, 5.739], [-1.614, 4.659, 1.275], [-1.614, 4.659, 3.188], [0.0, 3.727, 3.826], [0.0, 3.727, 0.638], [-1.614, 4.659, 6.376], [-1.614, 4.659, 8.289], [0.0, 3.727, 8.927], [0.0, 3.727, 5.739], [3.228, 1.864, 1.275], [3.228, 1.864, 3.188], [4.842, 0.932, 3.826], [4.842, 0.932, 0.638], [3.228, 1.864, 6.376], [3.228, 1.864, 8.289], [4.842, 0.932, 8.927], [4.842, 0.932, 5.739], [1.614, 4.659, 1.275], [1.614, 4.659, 3.188], [3.228, 3.727, 3.826], [3.228, 3.727, 0.638], [1.614, 4.659, 6.376], [1.614, 4.659, 8.289], [3.228, 3.727, 8.927], [3.228, 3.727, 5.739]]}, "structure_after_relaxing": {"cell_A": [[6.456, 0.0, 0.0], [-3.228, 5.591, 0.0], [0.0, 0.0, 10.228]], "symbols": ["Al", "N", "Ga", "N", "Ga", "N", "Ga", "N", "Ga", "N", "Al", "N", "Ga", "N", "Ga", "N", "Ga", "N", "Ga", "N", "Ga", "N", "Ga", "N", "Ga", "N", "Ga", "N", "Ga", "N", "Ga", "N"], "positions_A": [[-0.0, 1.866, 1.273], [0.0, 1.906, 3.176], [1.608, 0.935, 3.809], [1.575, 0.951, 0.68], [0.0, 1.871, 6.368], [0.0, 1.866, 8.32], [1.61, 0.932, 8.944], [1.612, 0.933, 5.764], [-1.611, 4.658, 1.271], [-1.579, 4.639, 3.23], [0.0, 3.722, 3.805], [-0.0, 3.685, 0.674], [-1.606, 4.656, 6.366], [-1.609, 4.659, 8.326], [-0.0, 3.724, 8.945], [0.0, 3.724, 5.708], [3.228, 1.862, 1.262], [3.228, 1.864, 3.211], [4.848, 0.935, 3.809], [4.881, 0.951, 0.68], [3.228, 1.862, 6.377], [3.228, 1.86, 8.335], [4.846, 0.932, 8.944], [4.844, 0.933, 5.764], [1.611, 4.658, 1.271], [1.579, 4.639, 3.23], [3.228, 3.729, 3.819], [3.228, 3.73, 0.659], [1.606, 4.656, 6.366], [1.609, 4.659, 8.326], [3.228, 3.729, 8.934], [3.228, 3.727, 5.773]]}}, "second_layer": {"material": "In0.1875Al0.1875Ga0.625N", "cell": "one special quasirandom structure of 32 atoms", "unstrained_a_by_Vegards_law_A": 3.235, "mean_strain_in_plane_percent": -0.22, "strain_along_growth_axis_percent": 0.18, "mean_tensile_stress_in_plane_GPa": -0.9, "mean_bond_lengths_A": {"Al–N": 1.903, "Ga–N": 1.961, "In–N": 2.105}, "band_gap_eV": {"HSE06": 2.845, "HSE06 with spin–orbit coupling": 2.846}, "HSE06_valleys_above_conduction_edge_eV": {"Γ": [0.0], "U": [2.33, 2.29, 2.35], "M": [3.22, 3.22, 3.33], "K": [3.24]}, "r2SCAN_splitting_of_top_two_valence_bands_by_strain_and_the_cells_low_symmetry_eV": 0.083, "structure_before_relaxing": {"cell_A": [[6.456, 0.0, 0.0], [-3.228, 5.591, 0.0], [0.0, 0.0, 10.496]], "symbols": ["Ga", "N", "Al", "N", "Ga", "N", "Ga", "N", "Al", "N", "Ga", "N", "Ga", "N", "In", "N", "Ga", "N", "In", "N", "Ga", "N", "Ga", "N", "In", "N", "Ga", "N", "Ga", "N", "Al", "N"], "positions_A": [[0.0, 1.864, 1.312], [0.0, 1.864, 3.28], [1.614, 0.932, 3.936], [1.614, 0.932, 0.656], [0.0, 1.864, 6.56], [0.0, 1.864, 8.528], [1.614, 0.932, 9.184], [1.614, 0.932, 5.904], [-1.614, 4.659, 1.312], [-1.614, 4.659, 3.28], [0.0, 3.727, 3.936], [0.0, 3.727, 0.656], [-1.614, 4.659, 6.56], [-1.614, 4.659, 8.528], [0.0, 3.727, 9.184], [0.0, 3.727, 5.904], [3.228, 1.864, 1.312], [3.228, 1.864, 3.28], [4.842, 0.932, 3.936], [4.842, 0.932, 0.656], [3.228, 1.864, 6.56], [3.228, 1.864, 8.528], [4.842, 0.932, 9.184], [4.842, 0.932, 5.904], [1.614, 4.659, 1.312], [1.614, 4.659, 3.28], [3.228, 3.727, 3.936], [3.228, 3.727, 0.656], [1.614, 4.659, 6.56], [1.614, 4.659, 8.528], [3.228, 3.727, 9.184], [3.228, 3.727, 5.904]]}, "structure_after_relaxing": {"cell_A": [[6.456, 0.0, 0.0], [-3.228, 5.591, 0.0], [0.0, 0.0, 10.5]], "symbols": ["Ga", "N", "Al", "N", "Ga", "N", "Ga", "N", "Al", "N", "Ga", "N", "Ga", "N", "In", "N", "Ga", "N", "In", "N", "Ga", "N", "Ga", "N", "In", "N", "Ga", "N", "Ga", "N", "Al", "N"], "positions_A": [[0.014, 1.865, 1.319], [0.119, 1.891, 3.272], [1.615, 0.942, 3.896], [1.615, 0.877, 0.669], [0.03, 1.84, 6.556], [0.029, 1.75, 8.486], [1.608, 0.912, 9.192], [1.628, 0.934, 5.819], [-1.627, 4.654, 1.336], [-1.633, 4.702, 3.271], [-0.018, 3.717, 3.955], [-0.133, 3.701, 0.785], [-1.632, 4.678, 6.52], [-1.747, 4.707, 8.459], [-0.03, 3.727, 9.172], [-0.008, 3.718, 5.943], [3.224, 1.888, 1.249], [3.089, 1.909, 3.212], [4.817, 0.97, 3.979], [4.852, 1.051, 0.602], [3.199, 1.863, 6.603], [3.208, 1.903, 8.569], [4.854, 0.943, 9.137], [4.828, 0.933, 6.092], [1.652, 4.655, 1.307], [1.612, 4.555, 3.412], [3.231, 3.71, 3.957], [3.383, 3.707, 0.55], [1.633, 4.641, 6.58], [1.744, 4.677, 8.542], [3.255, 3.735, 9.153], [3.235, 3.704, 5.913]]}}, "superlattice_before_relaxing": {"cell_A": [[6.456, 0.0, 0.0], [-3.228, 5.591, 0.0], [0.0, 0.0, 31.093]], "symbols": ["Al", "N", "Ga", "N", "Ga", "N", "Ga", "N", "Ga", "N", "Al", "N", "Ga", "N", "Ga", "N", "Ga", "N", "Ga", "N", "Ga", "N", "Ga", "N", "Ga", "N", "Ga", "N", "Ga", "N", "Ga", "N", "Al", "N", "Ga", "N", "Ga", "N", "Al", "N", "Ga", "N", "Ga", "N", "Ga", "N", "Ga", "N", "Ga", "N", "Al", "N", "Ga", "N", "Ga", "N", "Al", "N", "Ga", "N", "Ga", "N", "In", "N", "Ga", "N", "In", "N", "Ga", "N", "Ga", "N", "In", "N", "Ga", "N", "Ga", "N", "Al", "N", "Ga", "N", "Al", "N", "Al", "N", "Ga", "N", "Ga", "N", "In", "N", "In", "N", "Ga", "N"], "positions_A": [[0.0, 1.866, 1.273], [0.0, 1.906, 3.176], [1.608, 0.935, 3.809], [1.575, 0.951, 0.68], [0.0, 1.871, 6.368], [0.0, 1.866, 8.32], [1.61, 0.932, 8.944], [1.612, 0.933, 5.764], [-1.611, 4.658, 1.271], [-1.579, 4.639, 3.23], [0.0, 3.722, 3.805], [0.0, 3.685, 0.674], [-1.606, 4.656, 6.366], [-1.609, 4.659, 8.326], [-0.0, 3.724, 8.945], [0.0, 3.724, 5.708], [3.228, 1.862, 1.262], [3.228, 1.864, 3.211], [4.848, 0.935, 3.809], [4.881, 0.951, 0.68], [3.228, 1.862, 6.377], [3.228, 1.86, 8.335], [4.846, 0.932, 8.944], [4.844, 0.933, 5.764], [1.611, 4.658, 1.271], [1.579, 4.639, 3.23], [3.228, 3.729, 3.819], [3.228, 3.73, 0.659], [1.606, 4.656, 6.366], [1.609, 4.659, 8.326], [3.228, 3.729, 8.934], [3.228, 3.727, 5.773], [0.0, 1.866, 11.501], [0.0, 1.906, 13.404], [1.608, 0.935, 14.037], [1.575, 0.951, 10.908], [-1.611, 4.658, 11.499], [-1.579, 4.639, 13.458], [0.0, 3.722, 14.033], [0.0, 3.685, 10.902], [3.228, 1.862, 11.49], [3.228, 1.864, 13.439], [4.848, 0.935, 14.037], [4.881, 0.951, 10.908], [1.611, 4.658, 11.499], [1.579, 4.639, 13.458], [3.228, 3.729, 14.047], [3.228, 3.73, 10.887], [0.014, 1.865, 16.661], [0.119, 1.891, 18.614], [1.615, 0.942, 19.238], [1.615, 0.877, 16.011], [0.03, 1.84, 21.898], [0.029, 1.75, 23.828], [1.608, 0.912, 24.534], [1.628, 0.934, 21.161], [-1.627, 4.654, 16.678], [-1.633, 4.702, 18.613], [-0.018, 3.717, 19.296], [-0.133, 3.701, 16.127], [-1.632, 4.678, 21.861], [-1.747, 4.707, 23.801], [-0.03, 3.727, 24.514], [-0.008, 3.718, 21.285], [3.224, 1.888, 16.591], [3.089, 1.909, 18.554], [4.817, 0.97, 19.321], [4.852, 1.051, 15.944], [3.199, 1.863, 21.945], [3.208, 1.903, 23.911], [4.854, 0.943, 24.479], [4.828, 0.933, 21.434], [1.652, 4.655, 16.649], [1.612, 4.555, 18.754], [3.231, 3.71, 19.299], [3.383, 3.707, 15.892], [1.633, 4.641, 21.922], [1.744, 4.677, 23.884], [3.255, 3.735, 24.495], [3.235, 3.704, 21.255], [0.014, 1.865, 27.161], [0.119, 1.891, 29.115], [1.615, 0.942, 29.738], [1.615, 0.877, 26.512], [-1.627, 4.654, 27.178], [-1.633, 4.702, 29.113], [-0.018, 3.717, 29.797], [-0.133, 3.701, 26.627], [3.224, 1.888, 27.091], [3.089, 1.909, 29.054], [4.817, 0.97, 29.821], [4.852, 1.051, 26.445], [1.652, 4.655, 27.149], [1.612, 4.555, 29.255], [3.231, 3.71, 29.799], [3.383, 3.707, 26.393]]}, "superlattice_after_relaxing": {"cell_A": [[6.456, 0.0, 0.0], [-3.228, 5.591, 0.0], [0.0, 0.0, 31.093]], "symbols": ["Al", "N", "Ga", "N", "Ga", "N", "Ga", "N", "Ga", "N", "Al", "N", "Ga", "N", "Ga", "N", "Ga", "N", "Ga", "N", "Ga", "N", "Ga", "N", "Ga", "N", "Ga", "N", "Ga", "N", "Ga", "N", "Al", "N", "Ga", "N", "Ga", "N", "Al", "N", "Ga", "N", "Ga", "N", "Ga", "N", "Ga", "N", "Ga", "N", "Al", "N", "Ga", "N", "Ga", "N", "Al", "N", "Ga", "N", "Ga", "N", "In", "N", "Ga", "N", "In", "N", "Ga", "N", "Ga", "N", "In", "N", "Ga", "N", "Ga", "N", "Al", "N", "Ga", "N", "Al", "N", "Al", "N", "Ga", "N", "Ga", "N", "In", "N", "In", "N", "Ga", "N"], "positions_A": [[0.022, 1.862, 1.293], [0.024, 1.907, 3.192], [1.613, 0.927, 3.836], [1.579, 0.948, 0.583], [-0.001, 1.868, 6.375], [-0.002, 1.866, 8.328], [1.61, 0.934, 8.95], [1.615, 0.928, 5.783], [-1.605, 4.661, 1.257], [-1.572, 4.64, 3.223], [0.005, 3.719, 3.821], [-0.011, 3.67, 0.651], [-1.603, 4.653, 6.385], [-1.608, 4.657, 8.342], [0.004, 3.724, 8.958], [-0.0, 3.724, 5.718], [3.208, 1.857, 1.292], [3.22, 1.862, 3.233], [4.856, 0.929, 3.797], [4.882, 0.948, 0.836], [3.235, 1.859, 6.385], [3.232, 1.86, 8.344], [4.848, 0.93, 8.958], [4.848, 0.931, 5.759], [1.61, 4.629, 1.283], [1.583, 4.622, 3.241], [3.235, 3.727, 3.831], [3.242, 3.713, 0.652], [1.609, 4.657, 6.371], [1.61, 4.66, 8.331], [3.225, 3.729, 8.947], [3.234, 3.726, 5.782], [0.002, 1.867, 11.511], [0.005, 1.906, 13.411], [1.603, 0.928, 14.065], [1.573, 0.955, 10.908], [-1.612, 4.664, 11.498], [-1.58, 4.649, 13.443], [-0.029, 3.717, 14.045], [0.003, 3.687, 10.915], [3.222, 1.862, 11.5], [3.217, 1.863, 13.447], [4.846, 0.962, 14.053], [4.879, 0.95, 10.924], [1.609, 4.659, 11.534], [1.575, 4.641, 13.508], [3.253, 3.725, 14.055], [3.222, 3.732, 10.901], [0.008, 1.891, 16.635], [0.126, 1.913, 18.594], [1.614, 0.944, 19.225], [1.605, 0.885, 16.032], [0.027, 1.842, 21.892], [0.027, 1.752, 23.822], [1.61, 0.915, 24.52], [1.62, 0.935, 21.151], [-1.611, 4.649, 16.647], [-1.611, 4.7, 18.592], [-0.013, 3.723, 19.307], [-0.149, 3.697, 15.929], [-1.636, 4.681, 21.852], [-1.75, 4.709, 23.793], [-0.03, 3.731, 24.498], [-0.008, 3.722, 21.289], [3.209, 1.882, 16.63], [3.093, 1.906, 18.579], [4.833, 0.97, 19.301], [4.841, 1.055, 15.999], [3.197, 1.869, 21.922], [3.208, 1.908, 23.894], [4.851, 0.947, 24.466], [4.829, 0.937, 21.42], [1.597, 4.642, 16.627], [1.606, 4.556, 18.737], [3.236, 3.718, 19.273], [3.362, 3.703, 15.995], [1.636, 4.647, 21.91], [1.745, 4.681, 23.876], [3.254, 3.736, 24.484], [3.234, 3.712, 21.236], [0.016, 1.864, 27.14], [0.125, 1.888, 29.089], [1.609, 0.941, 29.737], [1.618, 0.878, 26.498], [-1.627, 4.656, 27.163], [-1.631, 4.706, 29.1], [-0.018, 3.71, 29.767], [-0.134, 3.703, 26.615], [3.223, 1.887, 27.086], [3.092, 1.905, 29.061], [4.831, 0.97, 29.806], [4.849, 1.052, 26.435], [1.651, 4.656, 27.134], [1.614, 4.556, 29.242], [3.236, 3.715, 29.786], [3.383, 3.706, 26.386]]}, "run_times": ["r²SCAN+rVV10 relaxation of a strained layer in VASP, 2 runs (32 atoms): 1,323 to 1,823 s each on 16 vCPUs (AMD EPYC).", "r²SCAN and HSE06 levels of a strained layer in VASP, 2 runs (32 atoms): 3,475 to 3,683 s each on 16 vCPUs (AMD EPYC).", "r²SCAN levels of a strained layer, without and with spin–orbit coupling, in VASP, 2 runs (32 atoms): 848 to 1,182 s each on 16 vCPUs (AMD EPYC, Intel Xeon).", "r²SCAN relaxation of the superlattice in VASP, 2 runs (96 atoms): 1,603 to 1,744 s each on 60 vCPUs (AMD EPYC)."]}